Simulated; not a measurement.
{"formula": "IrBiP", "space_group": "P2_1/c", "property": "electric field gradients and quadrupole couplings", "method": {"name": "r²SCAN", "program": "dft", "known_error": "These runs use's own PAW data, which differ from the ground state's."}, "notes": ["Spin–orbit coupling is left out, which can move the gradients at and beside Ir and Bi. In our tests it moved some heavy elements' by next to nothing, and Bi's in Bi₂Se₃ by over half.", "The remaining notes are on the crystal's structure and ground state.", "Without spin–orbit coupling, the gap in r²SCAN of a compound of Pb, Bi or Po can be far wider than the real one, as it is in PbTe and Bi₂Te₃."], "caution": "Some of these results are doubtful; see the notes after them.", "values": {"sites": {"Ir": {"Vzz_1e21_V_per_m2": 11.5, "asymmetry": 0.58, "isotope": "191Ir", "quadrupole_coupling_size_MHz": 227, "highest_NQR_line_MHz": 120}, "Bi": {"Vzz_1e21_V_per_m2": 20.1, "asymmetry": 0.81, "Vzz_axis": "towards a neighbouring P", "isotope": "209Bi", "quadrupole_coupling_size_MHz": 205, "highest_NQR_line_MHz": 32.2}, "P": {"Vzz_1e21_V_per_m2": -4.58, "asymmetry": 0.27}}}, "structure": {"cell": {"a": 6.415, "b": 6.31, "c": 6.387, "beta": 112.63}, "sites": [["Ir", "4e", 0.1953, 0.0253, 0.2001], ["Bi", "4e", 0.3444, 0.6243, 0.1426], ["P", "4e", 0.1435, 0.14, 0.8321]], "relaxed_in": "r²SCAN", "starting_structure": "a calculated one from the Open Quantum Materials Database"}, "ground_state": {"method": "r²SCAN", "program": "dft", "energy_above_hull_meV_per_atom": 9, "magnetic_order": "none"}, "notes_on_the_results": {"notes": ["The gradients are for atoms at rest. Vzz is the tensor's principal value of largest size. A coupling is the size of eQVzz/h, for the isotope's tabulated quadrupole moment Q (Stone, IAEA, INDC(NDS)-0833, 2021, and for Bi arXiv:2503.19488).", "By Löwdin's projections in the DFT code, Bi's p orbital along the axis of Vzz holds 0.93 electrons, and the two across it 1.09 each on average. These counts move charge from anions to cations, so they compare only between sites with like neighbours, and to about 0.03 electron. In our tests an imbalance of under 0.2 electron followed the gradient poorly.", "The gradient at Ir is less sure than the known error says.", "Where the asymmetry is near 1, Vzz's sign and axis say little."]}, "run_times": {"this_property": ["r²SCAN single point with electric field gradients (12 atoms, 180 k-points): 24 s on 4 vCPUs (Intel Xeon).", "r²SCAN single point (12 atoms, 180 k-points): 28 s on 4 vCPUs (AMD EPYC).", "Together these used 3.5 vCPU-minutes."]}}